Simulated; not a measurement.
{"step": "Mo(NH3)(CO)3* → Mo(CO)3* + NH3*", "face": "β-Mo₂N(001)", "about": "Part of a network of reactions for the thermal atomic layer deposition of Mo2N on itself. The slab was cut from the crystal at rev-vdW-DF2's lattice (a = 4.244, c = 7.987 Å), and is 10.3 Å thick, with its lowest 67% of atoms held and Mo and N outermost. In rev-vdW-DF2 it had the lowest surface energy of 12 endings with the film's own formula, of 8 low-index faces that aren't polar, each in its smallest cell. In rev-vdW-DF2's tests of this slab with Cl, CO and an adatom, a finer k-mesh than the energies' moved an energy of adsorption by up to 0.03 eV (1.3%), a wider cell (where the site was the same) by 0.01 eV (0.4%), and more held layers by 0.01 eV (0.6%), where the percentages are of those energies' mean size. In rev-vdW-DF2 3.5% of the bulk crystal's phonon modes are imaginary, down to 125i cm⁻¹, so it may distort, though this slab didn't. By that functional's static energies this ending would take up more N wherever the film is stable, so a lone fragment here binds to a face that would probably be partly covered. Vibrations are taken on a rigid slab, so by the reduced mass the stretch of a bond to one of its N, other than H's, can be a quarter or more too low. The film is taken to be this form of the crystal, though it may grow in another, or be amorphous.", "method": "Plane-wave PAW DFT in our DFT code. rev-vdW-DF2 made the structures and vibrations, from starts that learned potentials proposed, and r²SCAN+rVV10, optB88-vdW and RPBE are single points on those structures. optB88-vdW is close kin to rev-vdW-DF2, so their agreement shows little, and RPBE has no dispersion, so it binds large fragments too weakly. A star marks what is adsorbed. Each fragment is alone in its cell on a clean face, where a film that grows is crowded and rough. Energies are electronic, with no zero-point energy unless they say so. The slab is Mo72N36, with its lowest 72 atoms held, in a cell of 1.08 nm² by 27.5 Å, with a dipole correction. Its k-mesh is 2×2 shifted for structures and 3×3 shifted for energies, which are extrapolated from a Gaussian smearing of 0.2 eV. Each energy had a search for lower electronic states. rev-vdW-DF2's also tested for a magnet, and the other methods have spin only where it found one. Wavenumbers are with the slab held still, so by the reduced mass the stretch of a bond to one of its atoms is too low, by up to about half where that atom is much the lighter. Reactants and products are each at their lowest found, and apart, from runs that aren't among those timed here. Atoms count as bonded within 1.22 times the sum of their covalent radii plus 0.1 Å, and hollows of different stacking aren't told apart.", "search": "The learned potential PET-MAD began 18 scans and 40 guesses with the bonds half made, and refined the lowest, which it also tried at 24 other places. Another learned potential climbed from 32 copies of the lowest tops. DFT tried 2 of the lowest paths, and a lower one may exist. Moves between sites and conformers are taken to be faster than the step. One calculator jumped between all these structures, which is the likely cause of any warning on its trajectory's energy.", "known_errors": ["Against 15 barriers of small molecules on Ru, Rh, Ir and NiAl, derived from measurements (three are those of functionals that match molecular beams, one of them RPBE), the mean absolute error was 0.41 eV (46% of the mean size) in rev-vdW-DF2, 0.50 (55%) in r²SCAN+rVV10, 0.35 (39%) in optB88-vdW and 0.16 (18%) in RPBE. On average rev-vdW-DF2 put the 7 from the gas 0.56 eV (77%) too low, the 5 splittings on the surface 0.29 eV (31%) too low and the 3 recombinations 0.28 eV (22%) too high. In rev-vdW-DF2, 29 differences between them of over 0.2 eV (0.87 on average) were 58% off, and 86% had the right sign. So rev-vdW-DF2 missed our pass mark (0.2 eV and 25%, with differences under 50% off and 85% right in sign). RPBE met it. Trends between faces are barely tested. No measured case had a halogen, a precursor or a large ligand, or was on Mo or a silicide.", "In all 26 whole reactions that were checked against tabulated enthalpies (of metal halides, carbonyls and RuO₄), all four methods put the way from the gaseous precursor to the film too far uphill, by a mean 1.6 to 1.9 eV a molecule (47% to 57% of the mean size). Their spread doesn't show this error, and how it's shared among the steps is unknown.", "A random 162 steps were searched again on PET-MAD alone, about three times as hard and from another seed. In rev-vdW-DF2 its top was over 0.1 eV lower (about 14% of a typical barrier) in 24, and that much higher in 11. Only 10 of the lower ones were converged saddles that lead to the products, and those were at most 0.5 eV lower.", "As a test of the program alone, VASP made r²SCAN+rVV10 single points on the same structures for 1099 steps of smaller fragments without spin. Its barriers differed from our DFT code's by a mean 0.004 eV (0.6% of their mean size), and by at most 0.03."], "outcome": "The top is a saddle that was converged on DFT's forces, with a negative curvature along its mode. DFT relaxations from its two sides gave the structures before and after it. Those could stop at 0.05 eV/Å, so either may be a shelf and no true minimum.", "top_above_the_reactants_eV": {"rev-vdW-DF2": 0.89, "r²SCAN+rVV10": 0.95, "optB88-vdW": 0.87, "RPBE": 0.75, "range": "0.20 eV, 23% of their mean size (0.08 eV without RPBE)"}, "rates": {"about": "By transition-state theory, at kT/h over the highest in free energy of the top and the two sides, with no tunnelling, diffusion or count of equivalent paths. Where two fragments meet, a constant is per site, and is to be multiplied by both coverages. The adsorbate's atoms vibrate harmonically on a rigid slab, with imaginary modes and those under 50 cm⁻¹ raised to that, which understates the entropy of what is loosely bound.", "°C": [200, 300, 400], "forward": {"rev-vdW-DF2_zero_point_change_to_the_top_eV": -0.06, "rev-vdW-DF2_prefactor_over_the_top_at_300_°C_per_s": "6.3e+13", "log10_rate_constant_per_s": {"rev-vdW-DF2": [4.8, 6.5, 7.6], "r²SCAN+rVV10": [4.2, 6.0, 7.2], "optB88-vdW": [5.0, 6.6, 7.8], "RPBE": [6.3, 7.7, 8.7], "range": [2.1, 1.7, 1.5], "range_without_RPBE": [0.8, 0.6, 0.6]}}}, "in_rev-vdW-DF2": {"apart": {"Mo(NH3)(CO)3*": "Mo to 4 Mo and 1 N; C to 2 Mo (×2); O to 2 Mo (×2); C to 1 Mo", "Mo(CO)3*": "Mo to 2 Mo and 1 N; C to 4 Mo; O to 1 Mo (×3); C to 2 Mo", "NH3*": "N to 1 Mo"}, "along_the_path": {"before": {"eV_against_the_top_on_the_structures_mesh": -0.39, "parting_Mo1–N8_Å": 2.32, "bonded": "Mo to 3 Mo and 1 N; C to 2 Mo (×2); O to 2 Mo (×2)"}, "top": {"eV_against_the_top_on_the_structures_mesh": 0.0, "parting_Mo1–N8_Å": 2.71, "bonded": "Mo to 3 Mo and 1 N; C to 2 Mo (×2); O to 2 Mo (×2); N to 1 Mo"}, "after": {"eV_against_the_top_on_the_structures_mesh": -0.36, "parting_Mo1–N8_Å": 3.54, "bonded": "Mo to 3 Mo and 1 N; C to 2 Mo (×2); O to 2 Mo (×2); N to 1 Mo"}}, "at_the_top": {"bonds_to_the_slab_Å": {"Mo1–N(s)": [2.18], "Mo1–Mo(s)": [2.63, 3.0, 3.01], "C2–Mo(s)": [2.18, 2.26], "O3–Mo(s)": [2.18, 2.41], "C6–Mo(s)": [2.17, 2.26], "O7–Mo(s)": [2.18, 2.39], "N8–Mo(s)": [2.59]}, "own_bonds_Å": {"Mo1–C2": 2.05, "C2–O3": 1.34, "Mo1–C4": 1.99, "C4–O5": 1.17, "Mo1–C6": 2.06, "C6–O7": 1.34}, "bader_charge_e": -1.68, "bader_charges_e": {"Mo1": 1.17, "C2": -0.12, "O3": -1.12, "C4": 0.68, "O5": -1.11, "C6": -0.12, "O7": -1.11, "N8": -1.12}, "work_function_eV": {"clean": 4.15, "with_it": 4.58}, "d_band_centre_of_the_bonded_atoms_when_clean_eV": -0.3, "largest_move_of_a_slab_atom_Å": 0.32, "wavenumbers_cm-1": "159i 39 45 77 94 101 139 173 202 206 220 281 283 383 402 404 408 414 426 443 454 469 493 514 1062 1073 1175 1561 1573 1894 3256 3346 3414", "structure_Å": "Mo1 0.00 0.00 1.77; C2 -0.36 -1.92 1.14; O3 -0.28 -3.24 1.37; C4 0.45 -0.48 3.64; O5 0.74 -0.80 4.72; C6 1.92 0.37 1.13; O7 3.24 0.29 1.35; N8 -1.86 1.92 2.25; H9 -1.11 2.26 2.87; H10 -2.42 2.76 2.03; H11 -2.46 1.29 2.78; Mo(s) 1.06 -1.07 -0.39; N(s) -0.50 0.51 -0.29; Mo(s) 1.20 1.90 -0.23; Mo(s) -1.90 -1.19 -0.23; Mo(s) -1.87 -4.01 -0.27; Mo(s) 0.98 -4.00 -0.24; Mo(s) 4.02 1.85 -0.28; Mo(s) 4.00 -0.99 -0.23; Mo(s) -1.95 1.94 -0.35"}}, "doubts": ["Some of these results are doubtful; see the notes after them."], "notes_on_the_results": {"doubts": ["Mo(CO)3* has a ligand that touches its Mo only by another atom than the usual C, which is 2.81 Å away.", "NH3* had the program's warning on its electronic state: density in vacuum."]}, "run_times": ["a search for a fragment's poses with the learned potential PET-MAD (119 atoms): 2,212 s on 16 vCPUs (AMD EPYC).", "a search for a step's saddles with the learned potential PET-MAD (119 atoms): 2,196 s on 16 vCPUs (Intel Xeon).", "rev-vdW-DF2 search for a saddle and its ends in our DFT code, with the learned potential PET-MAD choosing the steps (119 atoms): 2,329 s on 16 vCPUs (AMD EPYC).", "rev-vdW-DF2 relaxation of a slab in our DFT code (108 atoms): 56 s on 16 vCPUs (AMD EPYC).", "rev-vdW-DF2 single point on a slab in our DFT code, with a search for lower electronic states, 3 runs (108 to 119 atoms): 31 to 2,565 s each on 16 vCPUs (AMD EPYC, Intel Xeon).", "r²SCAN+rVV10 single point on a slab in our DFT code, with a search for lower electronic states, 2 runs (108 to 119 atoms): 227 to 351 s each on 16 vCPUs (AMD EPYC, Intel Xeon).", "optB88-vdW single point on a slab in our DFT code, with a search for lower electronic states, 2 runs (108 to 119 atoms): 95 to 163 s each on 16 vCPUs (Intel Xeon).", "RPBE single point on a slab in our DFT code, with a search for lower electronic states, 2 runs (108 to 119 atoms): 104 to 122 s each on 16 vCPUs (AMD EPYC, Intel Xeon).", "searches for saddles and their ends with a learned potential, and not DFT (119 atoms): 48 s on one shared H100.", "rev-vdW-DF2 force constants of an adsorbate by finite differences in our DFT code, 2 runs (119 atoms): 673 to 1,327 s each on 16 vCPUs (AMD EPYC, Intel Xeon)."]}